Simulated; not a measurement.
{"formula": "LiTl2VCl5", "space_group": "Cmc2_1", "property": "electric field gradients and quadrupole couplings", "method": {"name": "r²SCAN+U+rVV10 (U = 1 eV on V)", "program": "dft", "known_error": "In our tests on 74 crystals, none a known magnet or with a U, 83 quadrupole couplings lay typically 10% from the measured ones, but small ones can be far off, and in four salts with nearly degenerate d orbitals Fe's Mössbauer splittings were mostly 1.6 to 3 times too large."}, "notes": ["The gradients are for atoms at rest. Vzz is the tensor's principal value of largest size. A coupling is the size of eQVzz/h, for the isotope's tabulated quadrupole moment Q (Stone, IAEA, INDC(NDS)-0833, 2021). A site's number counts its element's sites in the structure's order.", "Spin–orbit coupling is left out, which can move the gradients at and beside Tl. In our tests it moved some heavy elements' by next to nothing, and Bi's in Bi₂Se₃ by over half.", "We haven't compared a gradient at Tl1 and Tl2 with measurement, so the known error doesn't cover it.", "The gradients are those of the magnetic state, whose order, uneven filling of the orbitals or slight distortion can give a site a gradient or an asymmetry that the structure's symmetry forbids. Where it makes a site's atoms differ, the largest is given. An NQR line leaves out the hyperfine field of that order, which would split it.", "The remaining notes are on the crystal's structure and ground state.", "In our tests on five chlorides and bromides, the gap in r²SCAN with a U was up to 1.5 eV too narrow.", "With spin–orbit coupling a gap in r²SCAN+U+rVV10 is usually too narrow, so it needn't be nearer the real one than the gap without.", "r²SCAN+U+rVV10 can choose the wrong magnetic order, or give one to a crystal that really has none."], "caution": "Some of these results are doubtful; see the notes after them.", "values": {"sites": {"Li": {"Vzz_1e21_V_per_m2": 0.103, "asymmetry": 0.63, "isotope": "7Li", "quadrupole_coupling_size_MHz": 0.1, "highest_NQR_line_MHz": 0.053}, "Tl1": {"Vzz_1e21_V_per_m2": 3.14, "asymmetry": 0.81}, "Tl2": {"Vzz_1e21_V_per_m2": -12.7, "asymmetry": 0.79}, "V": {"Vzz_1e21_V_per_m2": -1.43, "asymmetry": 0.71, "isotope": "51V", "quadrupole_coupling_size_MHz": 1.79, "highest_NQR_line_MHz": 0.364}, "Cl1": {"Vzz_1e21_V_per_m2": 1.65, "asymmetry": 0.04, "Vzz_axis": "at 82° to its shortest bond (to Li)", "isotope": "35Cl", "quadrupole_coupling_size_MHz": 3.26, "highest_NQR_line_MHz": 1.63}, "Cl2": {"Vzz_1e21_V_per_m2": 4.14, "asymmetry": 0.87, "Vzz_axis": "along b (towards a neighbouring V)", "isotope": "35Cl", "quadrupole_coupling_size_MHz": 8.18, "highest_NQR_line_MHz": 4.57}, "Cl3": {"Vzz_1e21_V_per_m2": -4.3, "asymmetry": 0.97, "isotope": "35Cl", "quadrupole_coupling_size_MHz": 8.5, "highest_NQR_line_MHz": 4.87}, "Cl4": {"Vzz_1e21_V_per_m2": -5.8, "asymmetry": 0.85, "Vzz_axis": "at 88° to its shortest bond (to V)", "isotope": "35Cl", "quadrupole_coupling_size_MHz": 11.5, "highest_NQR_line_MHz": 6.39}, "Cl5": {"Vzz_1e21_V_per_m2": 5.09, "asymmetry": 0.18, "Vzz_axis": "towards a neighbouring V", "isotope": "35Cl", "quadrupole_coupling_size_MHz": 10.1, "highest_NQR_line_MHz": 5.06}}}, "structure": {"cell": {"a": 3.844, "b": 17.949, "c": 13.058}, "sites": [["Li", "4a", 0, 0.0613, 0], ["Tl", "4a", 0, 0.3678, 0.1427], ["Tl", "4a", 0, 0.3961, 0.7718], ["V", "4a", 0, 0.2919, 0.4297], ["Cl", "4a", 0, -0.0004, 0.1521], ["Cl", "4a", 0, 0.1546, 0.4524], ["Cl", "4a", 0, 0.1907, 0.0573], ["Cl", "4a", 0, 0.2205, 0.8054], ["Cl", "4a", 0, 0.4321, 0.4]], "relaxed_in": "r²SCAN+U+rVV10 (U = 1 eV on V)", "starting_structure": "a calculated one from the Alexandria database"}, "ground_state": {"method": "r²SCAN+U+rVV10", "program": "dft", "energy_above_hull_meV_per_atom": 30, "magnetic_order": "ferromagnetic", "kind_of_order_is_decided_in_this_method": false}, "notes_on_the_results": {"notes": ["By Löwdin's projections, Cl3's p orbital along the axis of Vzz holds 1.90 electrons, and the two across it 1.83 each on average; Cl4's p orbital along the axis of Vzz holds 1.87 electrons, and the two across it 1.81 each on average; Cl5's p orbital along the axis of Vzz holds 1.82 electrons, and the two across it 1.91 each on average. These counts move charge from anions to cations, so they compare only between sites with like neighbours, and to about 0.03 electron. In our tests an imbalance of under 0.2 electron followed the gradient poorly.", "Where the asymmetry is near 1, Vzz's sign and axis say little.", "The remaining notes are on the crystal's structure and ground state.", "The magnetic order is undecided, since the lowest states are too close to rank with confidence.", "The gap depends on the order: in r²SCAN+U+rVV10 and on the same k-points, another state, with opposed spins and no net moment, has a gap that is 0.05 eV wider."]}, "run_times": {"this_property": ["r²SCAN+U+rVV10 single point with electric field gradients (18 atoms, 120 k-points, spin-polarised): 25 s on 16 vCPUs (AMD EPYC).", "r²SCAN+U+rVV10 single point (18 atoms, 120 k-points, spin-polarised): 91 s on 16 vCPUs (Intel Xeon).", "Together these used 31 vCPU-minutes."]}}